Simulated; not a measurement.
{"formula": "K3NaIn2Br6", "space_group": "C2/m", "property": "Bader charges", "method": {"name": "r²SCAN+rVV10, with Bader's analysis of the density", "program": "our DFT code", "known_error": "In our tests on over 100 crystals, our DFT code's and VASP's mean charges of an element differed by 0.01 e in the median, and by about 0.3 e at most, in perchlorates, where our DFT code's match a calculation with all the electrons."}, "notes": ["A Bader charge is not an oxidation state: in a salt it's usually smaller, and in an alloy it also counts how the atoms share the space.", "Our own script averages the atoms' charges, and gives any maximum of the density on a bond between two like atoms of a non-metal or metalloid to those atoms.", "The remaining notes are on the crystal's structure and ground state.", "The gap of a halide in r²SCAN+rVV10 is typically 25 to 35% too narrow, by our tests."], "structure": {"cell": {"a": 7.979, "b": 13.795, "c": 7.819, "beta": 109.95}, "sites": [["K", "2a", 0, 0, 0], ["K", "4g", 0, 0.3266, 0], ["Na", "2d", 0, 0.5, 0.5], ["In", "4h", 0, 0.1641, 0.5], ["Br", "4i", 0.2691, 0, 0.7452], ["Br", "8j", 0.2373, 0.3431, 0.7422]], "relaxed_in": "r²SCAN+rVV10", "starting_structure": "a calculated one from the Alexandria database"}, "values": {"mean_charges_e": {"K": 0.84, "Na": 0.89, "In": 0.71, "Br": -0.8}, "mean_basin_volumes_Å3": {"K": 21.8, "Na": 10.5, "In": 31.6, "Br": 44.2}}, "ground_state": {"method": "r²SCAN+rVV10", "program": "our DFT code", "energy_above_hull_meV_per_atom": 42, "magnetic_order": "none"}, "run_times": {"this_property": ["Our DFT code, r²SCAN+rVV10 single point with Bader charges (12 atoms, 96 k-points): 12 s on 16 vCPUs (Intel Xeon)."]}}